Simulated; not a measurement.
{"formula": "Hf2Ni2Rh4C", "space_group": "I4/mmm", "property": "band gap", "method": {"name": "HSE06, without phonons or spin–orbit coupling, but for the values that name the coupling", "program": "dft", "known_error": "In our tests HSE06 closed several narrow gaps, of up to 0.3 eV, and an optical one of 0.75 eV. A zero can also be false where the real crystal has a lower symmetry."}, "values": {"band_gap_eV": 0.0, "band_gap_with_spin_orbit_eV": 0.0}, "structure": {"cell": {"a": 5.653, "c": 7.534}, "sites": [["Hf", "4d", 0, 0.5, 0.25], ["Ni", "4e", 0, 0, 0.2508], ["Rh", "8h", 0.2538, 0.2538, 0], ["C", "2a", 0, 0, 0]], "relaxed_in": "r²SCAN", "starting_structure": "a guess, made by putting other elements into another crystal's structure, and relaxing or resizing it with learned potentials"}, "ground_state": {"method": "r²SCAN", "program": "dft", "energy_above_hull_meV_per_atom": 0, "band_gap_eV": 0.0, "band_gap_with_spin_orbit_eV": 0.0, "magnetic_order": "none"}, "notes_on_the_results": {"notes": ["The valence and conduction bands overlap, by at least 0.11 eV.", "When HSE06 is made self-consistent with spin–orbit coupling, any gap is still under 0.05 eV."]}, "run_times": {"this_property": ["HSE06 single point with band energies (9 atoms, 5×5×5 k-mesh, bands at 5 k-points): 37 s on 16 vCPUs (AMD EPYC).", "HSE06+SOC single point with band energies (9 atoms, 5×5×5 k-mesh, bands at 2 k-points): 2.2 min on 32 vCPUs (AMD EPYC).", "Together these used 80 vCPU-minutes."]}}